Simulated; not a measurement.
{"formula": "Rb2CO3", "space_group": "P2_1/c", "property": "an error bar on a formation energy", "method": {"name": "BEEF-vdW's ensemble, starting from the crystal as relaxed in r²SCAN", "program": "VASP 6.6.1", "settings": {"compare": "elements"}, "run_in": "BEEF-vdW", "as_run": ["Energies in BEEF-vdW, by VASP. Each spread is one standard deviation over its ensemble of functionals, with the structures and densities held.", "The crystal was relaxed again in BEEF-vdW, and its volume grew by 8.1%."], "by_quantity": ["formation energy: BEEF-vdW, with its ensemble's spread"], "in_general": "The crystal, its elements and competing phases are relaxed in BEEF-vdW, which has an ensemble of variants (Wellendorff et al., 2012). All variants are GGAs with the same dispersion, so their spread misses shared errors. Of our 124 nonmagnetic compounds, 65% had a measured enthalpy within one spread. BEEF-vdW's formation enthalpies averaged 0.18 eV per atom too shallow for insulators, 0.12 for carbides, nitrides and borides, and about right for intermetallics. VASP gives the energies, their parts, forces and stresses, and ASE makes the ensemble's members from the parts. Our own scripts step the structures to their minima, take differences between phases, and work out the members' spread and shares."}, "notes": ["Energies in BEEF-vdW, by VASP. Each spread is one standard deviation over its ensemble of functionals, with the structures and densities held.", "It wasn't set against any competing phase."], "caution": "Some of these results are doubtful; see the notes after them.", "values": {"formation_energy_in_BEEF-vdW_in_eV_per_atom": "-1.783 (relaxed again to a volume 8% larger than its ground state's)", "spread_of_the_formation_energy_over_BEEF-vdW's_ensemble_in_eV_per_atom": "0.15 (relaxed again to a volume 8% larger than its ground state's)"}, "structure": {"cell": {"a": 5.866, "b": 10.044, "c": 7.399, "beta": 98.32}, "sites": [["Rb", "4e", 0.2371, 0.2258, 0.474], ["Rb", "4e", 0.2596, 0.5824, 0.3102], ["C", "4e", 0.2521, 0.5823, 0.7401], ["O", "4e", 0.089, 0.6332, 0.8177], ["O", "4e", 0.2379, 0.0397, 0.1826], ["O", "4e", 0.4301, 0.6528, 0.7164]], "relaxed_in": "r²SCAN", "starting_structure": "a measured one from the Crystallography Open Database"}, "notes_on_the_results": {"notes": ["The crystal was relaxed again in BEEF-vdW, and its volume grew by 8.1%.", "Formation energy: −1.783 eV per atom, with a spread of 0.150, from bcc Rb (space group Im-3m), graphite (space group P6_3/mmc) and O₂ molecules.", "In BEEF-vdW the crystal relaxed again to a volume 8% larger than its ground state's. So a difference from a value for the ground state's structure may be partly the structure's."], "on_the_method": {"uncertainty_of_the_calculation": {"formation energy": "0.15 eV per atom"}}}, "run_times": {"this_calculation": ["VASP, BEEF-vdW single point, 2 runs (24 atoms): 98 s (12 k-points, light settings) and 7.5 min (40 k-points) on 32 vCPUs (AMD EPYC).", "The learned potential PET-OMat, finite-difference Hessian to precondition DFT's relaxation (24 atoms): 10 s on 4 vCPUs (Intel Xeon).", "VASP, BEEF-vdW relaxation (24 atoms, 12 k-points, 7 steps): 12 min on 32 vCPUs (AMD EPYC).", "VASP, BEEF-vdW single point with its error ensemble (24 atoms, 40 k-points): 4.0 min on 32 vCPUs (AMD EPYC).", "VASP, BEEF-vdW single point with its error ensemble, 3 runs: from 27 s (1 atom, 11×11×11 k-mesh) to 4.4 min (2 atoms, 1 k-point, spin-polarised) on 16 vCPUs (AMD EPYC), summing to 5.4 min.", "Together these used 15 vCPU-hours."]}}